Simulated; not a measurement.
{"formula": "La11Y5O24", "space_group": "C2", "property": "Seebeck coefficient against doping and temperature", "of": {"carriers": "electrons"}, "method": {"name": "Boltzmann equation at a constant relaxation time, on HSE06's bands with spin–orbit coupling, as our own script fitted them to its levels and r²SCAN's", "program": "The DFT code and BoltzTraP2 26.3.1", "known_error": "In our only tests with gaps over 1 eV in r²SCAN, on three oxides and TiCoSb, whose gaps reach 2.2 eV, it fell short of all 14 measured coefficients, typically by a third."}, "notes": ["BoltzTraP2 interpolated the bands from 128 k-points that symmetry leaves distinct, and misses further points near the edges by about 2 meV.", "Each mass is that of one parabolic band with as many electrons and the same conductivity or Seebeck coefficient.", "The values without an axis are for grains of all orientations side by side. In so low a symmetry the axes are the conductivity's principal ones, which are found anew at each doping and temperature.", "While one sign of carrier conducts, the coefficient depends on how the relaxation time changes with energy, and not on its length. The second set of values has scattering in proportion to the density of states, which in doped crystals missed measurements by more, nearly always falling short, and sometimes had the wrong sign.", "The highest power factor is sought among the dopings of 10¹⁷ to 10²¹ per cm³ that give the coefficient the carriers' own sign, and leave the Fermi level within 0.5 eV of the gap.", "Doping only moves the Fermi level in the static crystal's bands, which is crude at 10²¹ per cm³. Phonon drag and polarons are left out, and whether the crystal can be so doped or so heated isn't calculated.", "The remaining notes are on the crystal's structure and ground state.", "The gap in r²SCAN is typically 20 to 30% too narrow, by our tests."], "structure": {"cell": {"a": 15.718, "b": 11.13, "c": 11.132, "beta": 134.73}, "sites": [["La", "2a", 0, 0, 0], ["La", "2a", 0, 0.4984, 0], ["La", "2b", 0, 0.937, 0.5], ["La", "4c", 0.2164, 0.4661, 0.4687], ["La", "4c", 0.22, 0.9683, 0.9707], ["La", "4c", 0.2474, 0.7151, 0.7157], ["La", "4c", 0.2494, 0.2198, 0.779], ["Y", "2b", 0, 0.4321, 0.5], ["Y", "4c", 0.0005, 0.2191, 0.7487], ["Y", "4c", 0.0018, 0.7154, 0.7498], ["O", "4c", 0.0895, 0.5838, 0.4798], ["O", "4c", 0.0953, 0.8442, 0.9792], ["O", "4c", 0.0965, 0.0921, 0.7115], ["O", "4c", 0.0962, 0.3439, 0.2123], ["O", "4c", 0.1237, 0.3587, 0.7713], ["O", "4c", 0.1267, 0.0831, 0.2828], ["O", "4c", 0.1263, 0.8492, 0.4712], ["O", "4c", 0.1269, 0.5836, 0.974], ["O", "4c", 0.1284, 0.3151, 0.5094], ["O", "4c", 0.1344, 0.1244, 0.0101], ["O", "4c", 0.1348, 0.6225, 0.2612], ["O", "4c", 0.1353, 0.8141, 0.7584]], "relaxed_in": "r²SCAN", "starting_structure": "a guess, made by putting other elements into another crystal's structure, and relaxing or resizing it with learned potentials"}, "values": {"net_doping_per_cm3": [1e+18, 1e+19, 1e+20, 1e+21], "seebeck_coefficient_microvolt_per_K": {"300 K": [-428, -236, -81, -17], "600 K": [-519, -323, -144, -28], "900 K": [-573, -376, -189, -37]}, "seebeck_coefficient_with_scattering_by_density_of_states_microvolt_per_K": {"300 K": [-376, -189, -49, 1], "600 K": [-466, -271, -98, 6], "900 K": [-517, -320, -136, 4]}, "seebeck_coefficient_by_axis_microvolt_per_K": {"best conducting": {"300 K": [-428, -236, -81, -19], "600 K": [-520, -323, -145, -30], "900 K": [-574, -376, -189, -41]}, "second": {"300 K": [-428, -236, -81, -17], "600 K": [-519, -323, -144, -26], "900 K": [-573, -376, -189, -36]}, "third": {"300 K": [-427, -235, -81, -17], "600 K": [-519, -323, -144, -26], "900 K": [-573, -376, -188, -35]}}, "conductivity_over_relaxation_time_1e18_per_ohm_m_s": {"300 K": [0.045, 0.45, 4.2, 30], "600 K": [0.042, 0.42, 4.0, 28], "900 K": [0.039, 0.39, 3.7, 25]}, "conductivity_over_relaxation_time_by_axis_1e18_per_ohm_m_s": {"best conducting": {"300 K": [0.046, 0.45, 4.2, 30], "600 K": [0.043, 0.43, 4.0, 28], "900 K": [0.04, 0.4, 3.8, 26]}, "second": {"300 K": [0.045, 0.45, 4.2, 30], "600 K": [0.043, 0.42, 4.0, 28], "900 K": [0.04, 0.39, 3.8, 25]}, "third": {"300 K": [0.045, 0.44, 4.1, 29], "600 K": [0.042, 0.42, 3.9, 27], "900 K": [0.039, 0.39, 3.7, 24]}}, "fermi_level_above_the_conduction_band_bottom_eV": {"300 K": [-0.06, 0.0, 0.12, 0.48], "600 K": [-0.18, -0.06, 0.1, 0.47], "900 K": [-0.33, -0.15, 0.06, 0.45]}, "conductivity_mass_in_electron_masses": {"300 K": [0.62, 0.63, 0.67, 0.94], "600 K": [0.66, 0.67, 0.71, 1.0], "900 K": [0.71, 0.72, 0.75, 1.1]}, "seebeck_mass_in_electron_masses": {"300 K": [0.6, 0.6, 0.61, 0.58], "600 K": [0.61, 0.61, 0.62, 0.46], "900 K": [0.62, 0.62, 0.63, 0.41]}, "highest_power_factor_over_relaxation_time_1e10_W_per_m_K2_s": {"300 K": 3.1, "600 K": 8.3, "900 K": 14}, "doping_at_that_power_factor_per_cm3": {"300 K": 4e+19, "600 K": 1e+20, "900 K": 2e+20}, "seebeck_coefficient_at_that_power_factor_microvolt_per_K": {"300 K": -137, "600 K": -139, "900 K": -148}, "gap_of_these_bands_eV": 4.59}, "ground_state": {"method": "r²SCAN", "program": "dft", "energy_above_hull_meV_per_atom": 26, "magnetic_order": "none"}, "notes_on_the_results": {"notes": ["The bands are r²SCAN's, corrected by a fit to HSE06's own levels at 36 k-points. Near the edges the fit misses a point that is left out of it by about 2 meV, on average.", "The bands have a gap of 4.59 eV, against a gap of 3.55 eV in r²SCAN with spin–orbit coupling. HSE06 places f bands only roughly, so these results would be unreliable if the narrow f bands of La lay near a band edge, which this calculation doesn't tell.", "Within 0.3 eV of their bottom, the conduction bands have minima at Γ (one valley)."]}, "run_times": {"this_property": ["r²SCAN+SOC single point with band energies, 7 runs (40 atoms, 16 k-points): from 1.7 min (bands at 5 k-points) to 6.7 min (bands at 45 k-points) on 16 vCPUs, summing to 25 min.", "Gaussian-process model of a hybrid's correction to the bands, 3 runs: 1 to 2 s each on 4 vCPUs (AMD EPYC), summing to 4 s.", "HSE06+SOC single point with band energies, 5 runs (40 atoms, 2×2×2 k-mesh, bands at 6 k-points, light settings): 7.6 to 11 min each on 32 vCPUs (Intel Xeon), summing to 49 min.", "BoltzTraP2, band interpolation and Boltzmann transport (40 atoms, 76 bands, 128 irreducible k-points): 9 s on 4 vCPUs (AMD EPYC).", "BoltzTraP2, band interpolation and search for valleys (40 atoms, 76 bands, 128 irreducible k-points): 3 s on 4 vCPUs (AMD EPYC).", "Together these used 33 vCPU-hours."]}}